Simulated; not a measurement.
{"series": "Guests making the same hops into vacancies of amorphous NbN, in which only the guest changes", "guest": "Hf", "host": "amorphous NbN", "what": "One Hf atom on a site of Nb, hopping into a vacancy of that site's element beside it. A real glass needn't diffuse by vacancies, which can close up, above all when it's warm.", "method": "Plane-wave PAW DFT in our DFT code, in neutral cells at the host's own lattice, with a Gaussian smearing of 0.1 eV and no vibrational terms. r²SCAN relaxed the atoms to about 0.025 eV/Å, and ran climbing-image elastic bands to 0.06, at the one k-point (¼, ¼, ¼) and without the program's default test that a top has only one unstable direction. Its energies are single points with a search for lower electronic states, on a shifted 2×2×2 mesh, with a smooth cutoff centred on 510 eV, and are extrapolated to no smearing. PBEsol and RPBE have the same structures, scaled to the host's volume in that functional, with no relaxation or search of their own, so a very low barrier can come out negative. They start from r²SCAN's state, or for a foreign guest from V to Ni afresh, with a moment on it.", "search": "The learned potential PET-MAD-S 1.6 tried 24 random vacancies, each with up to three of its nearest like atoms. 23 stayed open at both ends of a hop with a barrier, and each took its easiest such hop. r²SCAN ran 12 of them for the host's own atom, and these are among those that it confirmed. So they aren't a fair sample of all its sites, and probably favour that atom over a guest. A guest starts from that atom's band. The potential also relaxed three bowed paths for it, and r²SCAN ran the lowest that went another way, if that was about as low. Other neighbours' hops, and the vacancy's way back round the guest, weren't tried.", "definitions": "The substitution energy is that of exchanging a host atom for the guest, with both elements as reservoirs. It and the binding count from any lower state to which the host relaxed once its atom was put back (host_settled_by_eV). A vacancy's formation energy is against its own element too. The binding is positive where the guest makes the vacancy cheaper to form. The barrier is the path's top over its start. The activation over the host's own atom is the guest's barrier, less that atom's on the same hop and less the binding. An element's reference is its crystal, relaxed in each functional: hexagonal close-packed Hf; body-centred cubic Nb. A rate is (kT/h) exp(−barrier/kT), with that prefactor assumed, for a guest that is already at the start. It ignores the hop back, and so is no rate of diffusion. Neighbours lie within 0.45 Å of the sum of the two covalent radii. Charges and volumes are Bader's, and are null where the program warned of unstable basins at or beside the guest, and for Be, whose charges proved erratic. Moments are Hirshfeld's, and in a host that is otherwise no magnet a small one on the cell alone may be an artefact. atoms_near lists those within 3.6 Å of the guest, by their x, y and z from it in Å. band is at the one k-point, and gives each image's distance of the guest from its start in Å, and its energy in eV. Of the other bands, an unfinished one was usually stopped as too high, so its top is no saddle, and one to no well ends under 0.05 eV below its top. band's_warnings are the program's own codes. estimated_change_at_a_relaxed_volume_eV comes from the pressures and the bulk modulus, and isn't included in any value.", "lab_check": "This sort of host hasn't been checked. In metallic glasses, changes between guests in the main method's mean activation over the host's own atom missed those in measured activation energies of diffusion by 105% of their size.", "known_errors": "Sites differ, and one guest's barriers in one host scatter by a median 60% of their mean. A missed path leaves a barrier too high. Twice as many bowed paths from another seed moved 48 barriers by a mean of 0.000 eV (0.0% of their mean size). Going from the one k-point to the mesh moved 1309 barriers of voids and vacancies by a mean of 0.05 eV (5% of their mean size), and a 3×3×3 mesh then moved 16 voids' barriers by a mean of 0.02 eV (1% of their mean size). VASP's r²SCAN, on the same structures, differed from 23 barriers by a mean of 0.005 eV (0.5% of their mean size). The test of a top's order left 13 voids' barriers unchanged, 12 of them in metallic glasses. Three more, in trial cells of nitrides, gave no comparison, as the repeat found a lower start. No larger cell was tried.", "the_host": {"cells": "3 periodic cells with no surface, chosen from four or five for a low energy and no strong Bragg peak, though so small a cell can be partly ordered or demixed. Learned potentials quenched them from the melt (NEP89, under 1 GPa, at about 100 K/ps; PET-MAD-S 1.6 at about 200 K/ps), with springs to keep hot anions from pairing. The learned PET-MAD-S 1.6 annealed each briefly and kept whichever of 500 or more local disturbances, swaps of unlike atoms among them, lowered it, and r²SCAN relaxed it to about zero stress. Such a glass can still settle further, and a deposited film can be more porous, less pure or crystalline.", "atoms_in_a_cell": {"N": 56, "Nb": 56}, "in_r²SCAN_without_spin": {"density_g_cm3": 7.47, "one_cell's_rough_bulk_modulus_GPa": 240, "states_at_the_Fermi_level_per_eV_and_atom": 0.36, "mean_Bader_charges_e": {"N": -1.64, "Nb": 1.64}}}, "over_the_hops": {"on_Nb_sites": {"substitution_energy_eV": {"count": 4, "mean": {"r²SCAN": -1.09, "PBEsol": -1.03, "RPBE": -0.96}, "r²SCAN's_range": [-1.71, -0.84], "r²SCAN's_standard_error": 0.21, "methods'_agreement_beyond_0.05_eV": {"on_each_member's_sign": {"agree": 4, "disagree": 0}, "on_each_pair's_order": {"agree": 4, "disagree": 0, "too_close_to_tell": 2}}}, "binding_to_the_vacancy_eV": {"count": 4, "mean": {"r²SCAN": 0.07, "PBEsol": 0.06, "RPBE": 0.04}, "r²SCAN's_range": [-0.11, 0.2], "r²SCAN's_standard_error": 0.07, "methods'_agreement_beyond_0.05_eV": {"on_each_member's_sign": {"agree": 3, "disagree": 0, "too_close_to_tell": 1}, "on_each_pair's_order": {"agree": 3, "disagree": 0, "too_close_to_tell": 3}}}, "barrier_eV": {"count": 4, "mean": {"r²SCAN": 1.15, "PBEsol": 1.29, "RPBE": 1.15}, "r²SCAN's_range": [0.33, 2.42], "r²SCAN's_standard_error": 0.49, "methods'_agreement_beyond_0.05_eV": {"on_each_member's_sign": {"agree": 4, "disagree": 0}, "on_each_pair's_order": {"agree": 6, "disagree": 0}}}, "activation_over_the_host's_own_atom_eV": {"count": 4, "mean": {"r²SCAN": -0.34, "PBEsol": -0.3, "RPBE": -0.33}, "r²SCAN's_range": [-0.64, 0.1], "r²SCAN's_standard_error": 0.16, "methods'_agreement_beyond_0.05_eV": {"on_each_member's_sign": {"agree": 4, "disagree": 0}, "on_each_pair's_order": {"agree": 6, "disagree": 0}}}}}, "hops": [{"hop": 1, "cell": 1, "between_sites_of": "Nb", "barrier_eV": {"r²SCAN": 1.42, "PBEsol": 1.58, "RPBE": 1.52}, "end_over_start_eV": {"r²SCAN": 0.18, "PBEsol": 0.32, "RPBE": 0.35}, "substitution_energy_eV": {"r²SCAN": -0.96, "PBEsol": -0.89, "RPBE": -0.84}, "binding_to_the_vacancy_eV": {"r²SCAN": 0.06, "PBEsol": 0.09, "RPBE": 0.02}, "activation_over_the_host's_own_atom_eV": {"r²SCAN": -0.64, "PBEsol": -0.6, "RPBE": -0.58}, "barrier_of_the_host's_own_atom_eV": {"r²SCAN": 2.01, "PBEsol": 2.09, "RPBE": 2.08}, "vacancy's_formation_energy_with_no_guest_eV": {"r²SCAN": 2.14, "PBEsol": 2.45, "RPBE": 1.7}, "log10_of_the_hop's_rate_per_s": {"100 °C": {"r²SCAN": -6.3, "PBEsol": -8.5, "RPBE": -7.6, "spread": 2.2}, "400 °C": {"r²SCAN": 2.5, "PBEsol": 1.3, "RPBE": 1.8, "spread": 1.2}}, "in_r²SCAN": {"with_no_vacancy": {"distance_from_the_site_Å": 0.0, "neighbours": {"N": {"count": 5, "shortest_Å": 2.19, "mean_Å": 2.23}, "Nb": {"count": 11, "shortest_Å": 2.89, "mean_Å": 3.14}}, "charge_e": 1.81, "volume_Å³": 11.8, "moment_μB": 0.0}, "at_the_start": {"neighbours": {"N": {"count": 5, "shortest_Å": 2.09, "mean_Å": 2.22}, "Nb": {"count": 10, "shortest_Å": 2.99, "mean_Å": 3.19}}, "charge_e": 1.99, "volume_Å³": 12.3, "moment_μB": 0.0, "atoms_near": "N 1.14 0.95 1.47; N 0.80 -1.88 -0.77; N -0.77 -1.02 1.79; N -0.46 2.02 -0.74; N -0.89 -0.29 -2.25; Nb -2.22 1.92 0.54; Nb -2.74 -0.95 0.83; Nb -0.56 0.92 2.83; Nb -0.20 -2.90 0.95; Nb -1.37 -2.25 -1.66; Nb 1.20 -0.91 -2.77; Nb 0.99 2.95 0.65; Nb 0.99 1.98 -2.40; N -3.27 0.49 -0.81; Nb -2.00 1.71 -2.32; N 2.71 0.41 -2.32; Nb 2.64 -2.43 0.03"}, "at_the_top": {"neighbours": {"N": {"count": 5, "shortest_Å": 2.06, "mean_Å": 2.25}, "Nb": {"count": 9, "shortest_Å": 2.78, "mean_Å": 3.38}}, "charge_e": 2.21, "volume_Å³": 12.3, "moment_μB": 0.0, "atoms_near": "N -0.08 0.70 1.94; N -0.35 -2.14 -0.35; N 1.36 0.07 -1.76; N -1.61 1.62 -0.35; N 1.16 2.13 -0.31; Nb -0.30 1.77 -2.12; Nb -0.30 2.72 1.09; N -2.07 -0.58 -2.02; Nb -0.07 -1.20 -2.71; N 2.74 -1.28 0.30; Nb 1.40 -2.83 0.50; N -2.07 -1.28 2.23"}, "moving_most_across_the_top": "the guest", "at_the_end": {"neighbours": {"N": {"count": 6, "shortest_Å": 2.12, "mean_Å": 2.28}, "Nb": {"count": 10, "shortest_Å": 3.04, "mean_Å": 3.23}}, "charge_e": 2.2, "volume_Å³": 11.6, "moment_μB": 0.0}, "jump_Å": 2.57, "neighbours_left_behind": 9, "other_atoms_that_moved_over_1_Å": [], "band": [[0.0, 0.0], [0.1, 0.08], [0.3, 0.51], [0.7, 1.11], [1.1, 1.42], [1.3, 1.48], [1.6, 1.31], [2.0, 0.7], [2.3, 0.29], [2.5, 0.18], [2.6, 0.2]], "band's_warnings": ["neb_end_point"], "moved_with_spin": false, "rise_in_the_cell's_pressure_from_start_to_top_GPa": -0.28, "estimated_change_at_a_relaxed_volume_eV": {"barrier": -0.01}}}, {"hop": 2, "cell": 1, "between_sites_of": "Nb", "barrier_eV": {"r²SCAN": 0.41, "PBEsol": 0.56, "RPBE": 0.47}, "end_over_start_eV": {"r²SCAN": -1.18, "PBEsol": -1.13, "RPBE": -1.12}, "substitution_energy_eV": {"r²SCAN": -0.86, "PBEsol": -0.79, "RPBE": -0.71}, "binding_to_the_vacancy_eV": {"r²SCAN": 0.13, "PBEsol": 0.1, "RPBE": 0.08}, "activation_over_the_host's_own_atom_eV": {"r²SCAN": -0.48, "PBEsol": -0.44, "RPBE": -0.52}, "barrier_of_the_host's_own_atom_eV": {"r²SCAN": 0.76, "PBEsol": 0.9, "RPBE": 0.91}, "vacancy's_formation_energy_with_no_guest_eV": {"r²SCAN": 1.62, "PBEsol": 2.1, "RPBE": 1.29}, "log10_of_the_hop's_rate_per_s": {"100 °C": {"r²SCAN": 7.4, "PBEsol": 5.4, "RPBE": 6.6, "spread": 2.0}, "400 °C": {"r²SCAN": 10.1, "PBEsol": 9.0, "RPBE": 9.6, "spread": 1.1}}, "in_r²SCAN": {"with_no_vacancy": {"distance_from_the_site_Å": 0.1, "neighbours": {"N": {"count": 6, "shortest_Å": 2.12, "mean_Å": 2.28}, "Nb": {"count": 10, "shortest_Å": 2.84, "mean_Å": 3.08}}, "charge_e": 1.86, "volume_Å³": 11.8, "moment_μB": 0.0}, "at_the_start": {"neighbours": {"N": {"count": 6, "shortest_Å": 2.08, "mean_Å": 2.32}, "Nb": {"count": 9, "shortest_Å": 2.94, "mean_Å": 3.1}}, "charge_e": 1.95, "volume_Å³": 12.0, "moment_μB": 0.0, "atoms_near": "N -1.17 -0.09 -1.72; N -1.78 -0.25 1.10; N 0.69 1.99 -0.44; N 2.16 0.14 0.84; N 1.63 -0.35 -1.80; N 0.54 -2.33 1.48; Nb 2.33 -1.79 -0.14; Nb 0.40 1.66 -2.47; Nb 1.35 -0.72 2.62; Nb 0.05 -1.92 -2.38; Nb -2.64 -1.44 -0.62; Nb -1.18 1.28 2.54; Nb 1.56 2.14 1.59; N -1.47 2.70 0.95; Nb 2.86 1.27 -0.88; Nb -1.34 -1.72 2.59"}, "at_the_top": {"neighbours": {"N": {"count": 5, "shortest_Å": 2.03, "mean_Å": 2.25}, "Nb": {"count": 12, "shortest_Å": 2.86, "mean_Å": 3.41}}, "charge_e": 2.1, "volume_Å³": 12.1, "moment_μB": 0.0, "atoms_near": "N -1.16 -1.17 1.20; N -0.51 -0.94 -1.76; N -0.86 1.74 0.80; N 1.58 1.37 -0.55; Nb -0.57 0.65 2.72; N 2.72 -0.67 0.78; Nb 1.18 0.78 -2.58; Nb 2.26 1.30 1.60; Nb -2.01 -2.32 -0.63; N 2.32 -1.13 -1.94; Nb 0.17 3.15 -0.71; N -0.43 2.14 -2.43; N -3.29 -0.65 -0.49; Nb 1.92 -1.53 2.48"}, "moving_most_across_the_top": "the guest", "at_the_end": {"neighbours": {"N": {"count": 7, "shortest_Å": 2.14, "mean_Å": 2.28}, "Nb": {"count": 9, "shortest_Å": 2.94, "mean_Å": 3.13}}, "charge_e": 2.26, "volume_Å³": 10.5, "moment_μB": 0.0}, "jump_Å": 2.74, "neighbours_left_behind": 10, "other_atoms_that_moved_over_1_Å": [], "band": [[0.0, 0.0], [0.2, 0.12], [0.6, 0.34], [1.1], [1.4, 0.32], [1.7, 0.05], [2.2, -0.44], [2.5, -0.73], [2.6, -0.91], [2.7, -1.09]], "moved_with_spin": false, "rise_in_the_cell's_pressure_from_start_to_top_GPa": 0.28, "estimated_change_at_a_relaxed_volume_eV": {"barrier": 0.01}}}, {"hop": 3, "cell": 2, "between_sites_of": "Nb", "barrier_eV": {"r²SCAN": 2.42, "PBEsol": 2.56, "RPBE": 2.27}, "end_over_start_eV": {"r²SCAN": 1.09, "PBEsol": 1.34, "RPBE": 1.15}, "substitution_energy_eV": {"r²SCAN": -1.71, "PBEsol": -1.58, "RPBE": -1.56}, "binding_to_the_vacancy_eV": {"r²SCAN": -0.11, "PBEsol": -0.1, "RPBE": -0.12}, "activation_over_the_host's_own_atom_eV": {"r²SCAN": 0.1, "PBEsol": 0.08, "RPBE": 0.12}, "barrier_of_the_host's_own_atom_eV": {"r²SCAN": 2.43, "PBEsol": 2.58, "RPBE": 2.27}, "vacancy's_formation_energy_with_no_guest_eV": {"r²SCAN": 0.37, "PBEsol": 0.47, "RPBE": -0.12}, "log10_of_the_hop's_rate_per_s": {"100 °C": {"r²SCAN": -19.8, "PBEsol": -21.7, "RPBE": -17.8, "spread": 3.9}, "400 °C": {"r²SCAN": -5.0, "PBEsol": -6.1, "RPBE": -3.9, "spread": 2.2}}, "in_r²SCAN": {"with_no_vacancy": {"distance_from_the_site_Å": 0.1, "neighbours": {"N": {"count": 6, "shortest_Å": 2.14, "mean_Å": 2.25}, "Nb": {"count": 13, "shortest_Å": 3.08, "mean_Å": 3.35}}, "charge_e": 2.27, "volume_Å³": 11.1, "moment_μB": 0.0}, "at_the_start": {"neighbours": {"N": {"count": 6, "shortest_Å": 2.15, "mean_Å": 2.31}, "Nb": {"count": 12, "shortest_Å": 3.1, "mean_Å": 3.37}}, "charge_e": 2.23, "volume_Å³": 12.1, "moment_μB": 0.0, "atoms_near": "N 1.48 1.23 -0.96; N 0.77 -2.02 -0.32; N -1.47 1.14 1.18; N -1.79 -0.91 -0.93; N 1.43 0.19 1.80; N -1.05 -1.77 1.87; Nb -0.70 -2.51 -1.68; Nb 0.10 1.66 2.72; Nb 2.49 -1.62 1.17; Nb 2.51 1.84 0.84; Nb -3.17 0.71 -0.23; Nb 0.78 1.11 -3.04; Nb -1.92 0.21 -2.78; Nb 3.21 -0.06 -1.28; Nb 0.50 -1.20 3.21; Nb -2.73 -2.23 0.53"}, "at_the_top": {"neighbours": {"N": {"count": 4, "shortest_Å": 2.07, "mean_Å": 2.22}, "Nb": {"count": 9, "shortest_Å": 3.01, "mean_Å": 3.34}}, "charge_e": 2.14, "volume_Å³": 13.5, "moment_μB": 0.0, "atoms_near": "N 1.98 -0.13 -0.58; N -1.16 -0.31 1.69; N -1.63 0.57 -1.17; N -1.39 -2.23 -0.46; Nb 1.24 -0.26 -2.73; Nb -1.49 -1.18 -2.36; Nb -2.94 -0.75 0.19; N -1.18 2.62 1.02; N 0.99 1.90 -2.23; N 1.61 1.84 2.10; Nb 0.52 0.23 3.18; N 1.93 -1.21 2.30; Nb 2.95 0.40 1.29; Nb -2.60 2.15 -0.40"}, "moving_most_across_the_top": "the guest", "at_the_end": {"neighbours": {"N": {"count": 6, "shortest_Å": 2.17, "mean_Å": 2.24}, "Nb": {"count": 11, "shortest_Å": 3.12, "mean_Å": 3.35}}, "charge_e": 2.34, "volume_Å³": 11.4, "moment_μB": 0.0}, "jump_Å": 2.32, "neighbours_left_behind": 11, "other_atoms_that_moved_over_1_Å": [], "band": [[0.0, 0.0], [0.1, 0.21], [0.2], [0.7, 1.11], [1.1, 1.87], [1.5, 2.4], [1.9, 1.73], [2.2, 1.09], [2.3, 1.04]], "moved_with_spin": false, "rise_in_the_cell's_pressure_from_start_to_top_GPa": 0.59, "estimated_change_at_a_relaxed_volume_eV": {"barrier": 0.0}}}, {"hop": 4, "cell": 3, "between_sites_of": "Nb", "barrier_eV": {"r²SCAN": 0.33, "PBEsol": 0.46, "RPBE": 0.36}, "end_over_start_eV": {"r²SCAN": -0.27, "PBEsol": -0.06, "RPBE": -0.21}, "substitution_energy_eV": {"r²SCAN": -0.84, "PBEsol": -0.85, "RPBE": -0.72}, "binding_to_the_vacancy_eV": {"r²SCAN": 0.2, "PBEsol": 0.13, "RPBE": 0.18}, "activation_over_the_host's_own_atom_eV": {"r²SCAN": -0.34, "PBEsol": -0.24, "RPBE": -0.33}, "barrier_of_the_host's_own_atom_eV": {"r²SCAN": 0.47, "PBEsol": 0.57, "RPBE": 0.51}, "vacancy's_formation_energy_with_no_guest_eV": {"r²SCAN": 1.53, "PBEsol": 1.88, "RPBE": 1.11}, "log10_of_the_hop's_rate_per_s": {"100 °C": {"r²SCAN": 8.4, "PBEsol": 6.7, "RPBE": 8.0, "spread": 1.7}, "400 °C": {"r²SCAN": 10.7, "PBEsol": 9.7, "RPBE": 10.5, "spread": 1.0}}, "in_r²SCAN": {"with_no_vacancy": {"distance_from_the_site_Å": 0.0, "neighbours": {"N": {"count": 5, "shortest_Å": 2.14, "mean_Å": 2.19}, "Nb": {"count": 9, "shortest_Å": 2.84, "mean_Å": 3.12}}, "charge_e": 1.93, "volume_Å³": 11.9, "moment_μB": 0.0}, "at_the_start": {"neighbours": {"N": {"count": 5, "shortest_Å": 2.1, "mean_Å": 2.19}, "Nb": {"count": 8, "shortest_Å": 2.86, "mean_Å": 3.17}}, "charge_e": 2.09, "volume_Å³": 11.8, "moment_μB": 0.0, "atoms_near": "N 0.85 0.10 -1.92; N 1.51 -1.20 1.01; N -0.15 1.40 1.66; N -1.92 0.98 -0.52; N -1.21 -1.54 1.16; Nb 1.28 0.08 2.56; Nb -1.03 1.35 -2.38; Nb -2.85 -0.33 0.85; N 2.14 2.07 0.37; Nb -0.04 -1.53 -2.69; Nb -1.63 2.72 0.70; Nb 0.42 -2.91 1.42; Nb -2.04 -2.57 -0.67"}, "at_the_top": {"neighbours": {"N": {"count": 5, "shortest_Å": 2.04, "mean_Å": 2.27}, "Nb": {"count": 9, "shortest_Å": 2.84, "mean_Å": 3.31}}, "charge_e": 2.09, "volume_Å³": 12.6, "moment_μB": 0.0, "atoms_near": "N -0.03 -0.59 -1.95; N 1.26 1.59 0.55; N 0.53 -1.74 1.10; N -1.16 0.64 1.71; Nb 0.22 -0.61 2.76; N -2.84 0.46 -0.43; Nb 0.18 2.87 -0.74; Nb -1.88 0.75 -2.29; Nb -2.42 2.16 0.80; Nb 0.14 2.33 2.39; Nb 1.17 1.20 -2.95; N -2.25 -2.31 1.29; Nb 3.23 1.41 0.25; Nb -1.04 -2.16 -2.60"}, "moving_most_across_the_top": "the guest", "at_the_end": {"neighbours": {"N": {"count": 4, "shortest_Å": 2.06, "mean_Å": 2.15}, "Nb": {"count": 9, "shortest_Å": 2.91, "mean_Å": 3.28}}, "charge_e": 1.99, "volume_Å³": 13.0, "moment_μB": 0.0}, "jump_Å": 2.32, "neighbours_left_behind": 8, "other_atoms_that_moved_over_1_Å": [], "band": [[0.0, 0.0], [0.3, 0.13], [0.7, 0.14], [0.9, 0.18], [1.1, 0.34], [1.5, 0.26], [1.8, 0.34], [2.2, -0.01], [2.3, -0.25]], "moved_with_spin": false, "rise_in_the_cell's_pressure_from_start_to_top_GPa": 0.41, "estimated_change_at_a_relaxed_volume_eV": {"barrier": -0.01}}}], "run_times": ["r²SCAN relaxations and elastic bands in our DFT code, for a hop into a vacancy, 3 runs (111 atoms): 34 to 56 s each on one H200.", "searches for lower electronic states, and single points in r²SCAN, PBEsol and RPBE, in our DFT code, 7 runs (111 to 112 atoms): 28 to 86 s each on one H200.", "a search for paths on the learned potential PET-MAD-S 1.6, 4 runs (111 atoms): 376 to 704 s each on 4 vCPUs (AMD EPYC, Intel Xeon).", "r²SCAN relaxations and elastic bands in our DFT code, for a hop into a vacancy, 5 runs (111 atoms): 27 to 36 s each on one H100.", "searches for lower electronic states, and single points in r²SCAN, PBEsol and RPBE, in our DFT code, 8 runs (111 to 112 atoms): 28 to 85 s each on one H100.", "r²SCAN relaxations in our DFT code, of a guest on the host's site, 4 runs (112 atoms): 104 to 209 s each on 8 vCPUs (AMD EPYC 9755, Intel Xeon).", "r²SCAN relaxation of an element's crystal in our DFT code, 2 runs (1 to 2 atoms): 9 to 15 s each on 8 vCPUs (AMD EPYC).", "PBEsol relaxation of an element's crystal in our DFT code, 2 runs (1 to 2 atoms): 7 to 10 s each on 8 vCPUs (AMD EPYC).", "RPBE relaxation of an element's crystal in our DFT code, 2 runs (1 to 2 atoms): 6 to 11 s each on 8 vCPUs (AMD EPYC)."]}